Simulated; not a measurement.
{"formula": "Ti2PtGa3", "space_group": "P6_3/mmc", "property": "magnetocrystalline anisotropy and orbital moments", "method": {"name": "r²SCAN with spin–orbit coupling, in the projected form, by second variation, summed by tetrahedra, without the spins' canting", "program": "dft", "known_error": "On 20 ferromagnetic metals in our tests, given their measured structures and orders, it had the measured easy direction for 16 and the anisotropy constant within a factor of two for 10, but another order can reverse its sign. r²SCAN has no unique form for spins that can tilt. On 60 random magnets with small cells, in the DFT code but with smearing, older PAW data and coarser k-meshes, the spin–orbit part in its multicollinear form, which we trust less, differed from the projected form's by a median of 21%, and had the other sign for 6."}, "notes": ["In the calculated order, spins are parallel out to 2.92 Å, and opposed in 1/3 of the Ti–Ti pairs at 3.18 Å. The real crystal's pattern can be another.", "With so heavy an element, second variation can be a third off a self-consistent result.", "The anisotropy is for 0 K, and includes the dipolar energy. We haven't tested the orbital moments against measurements.", "The remaining notes are on the crystal's structure and ground state.", "r²SCAN can give a metal moments that are too large, or that the real one lacks, and can choose the wrong order."], "caution": "The crystal's structure or ground state is in some doubt; see the notes after the results.", "values": {"anisotropy_constant_MJ_per_m3": 0.37, "anisotropy_energy_meV_per_magnetic_atom": 0.11, "easy_axis": "a", "hard_axis": "c", "direction_is_clear_of_the_k_point_error": true, "orbital_moments_μB": {"spins along a": {"Ti": -0.008}, "spins along [120]": {"Ti": -0.003}}}, "structure": {"cell": {"a": 5.145, "c": 8.097}, "sites": [["Ti", "4f", "1/3", "2/3", 0.0698], ["Pt", "2a", 0, 0, 0], ["Ga", "6h", 0.8269, 0.6538, 0.25]], "relaxed_in": "r²SCAN", "starting_structure": "a calculated one from the Alexandria database"}, "ground_state": {"method": "r²SCAN", "program": "dft", "energy_above_hull_meV_per_atom": 67, "magnetic_order": "antiferromagnetic", "kind_of_order_is_decided_in_this_method": false}, "notes_on_the_results": {"notes": ["Spin–orbit coupling is added to the collinear state by second variation. In r²SCAN the spin moments within atomic spheres are Ti ±0.97, Ga 0.00 μB.", "The easiest direction is a. Spins along [120] cost 0.107 meV per magnetic atom more, and along c, the hardest, 0.279. The barrier between the first two is K = 0.370 MJ/m³, to within about 0.052 from the k-points and how they are summed. The order has less symmetry than the crystal, and this is for the domain whose spins are reversed by the shortest step along [110] and kept by that along a.", "In meV per magnetic atom, the energy along [120] less that along a is made of +0.065 from spin–orbit coupling in second variation with smearing, +0.030 from removing the smearing and +0.012 from the dipolar fields between the atoms (without a sample's shape). Half the change in each element's spin–orbit energy is Ti +0.018, Pt +0.042, Ga +0.002. That splits what two elements cause together equally between them, and would add up to the first part if second order were exact.", "Orbital moments are means over a site's atoms, projected on orthogonalised (Löwdin) atomic orbitals, in second variation, and positive where parallel to the atom's spin.", "The dipolar part is summed over the spin density of the run without spin–orbit coupling. It leaves out each atom's field on itself, taking an atom to be all the points that lie nearest to it. With touching spheres as the atoms, it would be +0.013 meV per magnetic atom, in place of +0.012.", "In its projected form, r²SCAN sees the spin density only along the direction that is being tested, so a tilt of the spins away from that direction has no exchange field. Symmetry lets the spins cant when they lie along some of these directions. The projected form leaves out the energy of that canting, which can exceed the whole anisotropy, and reverse its sign.", "The finest k-mesh has 2,916 points. The directions' energies are summed on it by tetrahedra, which have no smearing but converge more slowly with the k-mesh. The density, the spin and orbital moments and the elements' shares have a Gaussian smearing of 0.1 eV. The PAW data and the cutoff, of 627 eV, are the defaults of the DFT code.", "The remaining notes are on the crystal's structure and ground state.", "The magnetic order is undecided, since the lowest states are too close to rank with confidence.", "In its magnetic order, a distortion strains the crystal by up to 0.3% and shifts atoms by up to 0.03 Å, which is averaged out in the structure that is given."]}, "run_times": {"this_property": ["r²SCAN single point (24 atoms, 108 k-points, spin-polarised): 2.3 min on 8 vCPUs (Intel Xeon).", "NumPy and SciPy, dipolar sum over the spin density: 24 s on 8 vCPUs (Intel Xeon).", "r²SCAN single point with force-theorem magnetic anisotropy, continued from the converged state, 2 runs (24 atoms, 108 k-points, spin-polarised): 25 min (864-point k-mesh for the non-self-consistent bands) and 46 min (2,916-point k-mesh for the non-self-consistent bands) on 8 vCPUs (Intel Xeon).", "Together these used 9.9 vCPU-hours."]}}